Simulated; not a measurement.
{"formula": "Pd5Pt4Al4", "space_group": "I4/m", "property": "plasma frequency and Fermi velocity", "method": {"name": "r²SCAN", "program": "The DFT code and BoltzTraP2 26.3.1", "known_error": "In our tests on 28 metals, its plasma frequencies missed the measured ones by 13% in the median and were mostly too high, most of all in the magnets Fe and FeSn, at 1.7 and 2.6 times the measured."}, "notes": ["BoltzTraP2 interpolated the bands from 3082 irreducible k-points. The sums over the Fermi surface are at 300 K, without spin–orbit coupling. The plasma frequency is Drude's, unscreened. All electrons are taken to have one mean free path λ, which isn't calculated. Correlations that make electrons heavier are left out."], "structure": {"cell": {"a": 9.614, "c": 4.077}, "sites": [["Pd", "2a", 0, 0, 0], ["Pd", "8h", 0.3173, 0.4087, 0], ["Pt", "8h", 0.1049, 0.6129, 0], ["Al", "8h", 0.1183, 0.237, 0]], "relaxed_in": "r²SCAN", "starting_structure": "a calculated one from the Alexandria database"}, "values": {"plasma_frequency_eV": 4.54, "rms_fermi_velocity_1e5_m_per_s": 5.64, "resistivity_times_mean_free_path_1e-16_ohm_m2": 15.1, "lowest_plasma_frequency_eV": 4.4, "highest_plasma_frequency_eV": 4.61, "resistivity_times_mean_free_path_along_best_axis_1e-16_ohm_m2": 14.2, "resistivity_times_mean_free_path_along_worst_axis_1e-16_ohm_m2": 15.7}, "ground_state": {"method": "r²SCAN", "program": "dft", "energy_above_hull_meV_per_atom": 41, "magnetic_order": "none"}, "notes_on_the_results": {"notes": ["The plasma frequency is 4.61 eV in the ab plane and 4.40 along c, with a root mean square of 4.54. On their own k-mesh, these sums have 0.36 states per eV and atom at the Fermi level.", "The resistivity times λ is 15.7 × 10⁻¹⁶ Ω m² in the ab plane and 14.2 along c, with a harmonic mean of 15.1."]}, "run_times": {"this_property": ["r²SCAN single point with band energies, 13 runs (13 atoms, 320 k-points): from 11 s (bands at 56 k-points) to 31 s (bands at 538 k-points) on 16 vCPUs (AMD EPYC), summing to 4.7 min.", "BoltzTraP2, band interpolation and Boltzmann transport, 5 runs (13 atoms, 5 bands): from 5 s (56 irreducible k-points) to 81 s (3,082 irreducible k-points) on 4 vCPUs (AMD EPYC), summing to 2.0 min.", "Together these used 82 vCPU-minutes."]}}